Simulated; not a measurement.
{"formula": "Mn3CrO6", "space_group": "R-3", "property": "electronic permittivity and Born charges", "method": {"name": "HSE06 perturbation theory, with the ions held, on the structure from r²SCAN+U (U = 1.7 eV on Mn and 1 eV on Cr), in its magnetic order", "program": "dft", "known_error": "In our tests of HSE06 on 15 magnetic insulators, beside four in which it gave no value or didn't finish, the electronic permittivity was typically 6% from the measured one, and no crystal's mean error was much over 10%, except in two compounds of Eu, whose values were 20 and 51% too high."}, "notes": ["The indices and the reflectance, at normal incidence, hold well below the gap and above the vibrations, and the polarisability is by Clausius and Mossotti's relation. A single permittivity is a mean over directions, and the single index and the reflectance follow from the mean electronic permittivity. The principal indices are listed lowest first, and the birefringence is their spread.", "Tensors have x along a and y in the plane of a and b, and a Born tensor is that of the atom at its site's listed position, with a row for each direction of the field. An element's sites are numbered in the structure's order.", "The structure's stability wasn't tested in HSE06.", "The remaining notes are on the crystal's structure and ground state.", "In our tests on oxides, the gap in r²SCAN with a U missed measured ones by 0.5 eV on average, and was about as often too wide as too narrow.", "r²SCAN+U can choose the wrong magnetic order, or give one to a crystal that really has none."], "caution": "Some of these results are doubtful; see the notes after them.", "values": {"electronic_permittivity": 6.08, "refractive_index": 2.47, "principal_refractive_indices": [2.449, 2.449, 2.502], "birefringence": 0.054, "reflectance_below_the_gap": 0.179, "electronic_polarisability_Å3_per_formula_unit": 15.4, "electronic_permittivity_tensor": [[6.0, 0, 0], [0, 6.0, 0], [0, 0, 6.26]], "born_charges_e": [{"site": "Mn", "mean": 3.55, "tensor": [[3.75, -0.15, -0.25], [-0.22, 3.11, -0.1], [-0.16, -0.47, 3.81]]}, {"site": "Cr1", "mean": 3.09, "tensor": [[2.81, -0.21, 0], [0.21, 2.81, 0], [0, 0, 3.64]]}, {"site": "Cr2", "mean": 3.14, "tensor": [[3.79, 0.16, 0], [-0.16, 3.79, 0], [0, 0, 1.84]]}, {"site": "O1", "mean": -2.29, "tensor": [[-1.68, 0.19, 0.08], [0.28, -2.02, 0.41], [0.05, 0.64, -3.17]]}, {"site": "O2", "mean": -2.3, "tensor": [[-2.44, 0.05, -0.56], [0.01, -2.91, 0.52], [-0.42, 0.23, -1.55]]}]}, "structure": {"cell": {"a": 8.611, "c": 9.589}, "sites": [["Mn", "18f", 0.0376, 0.2796, 0.2011], ["Cr", "3a", 0, 0, 0], ["Cr", "3b", 0, 0, 0.5], ["O", "18f", 0.0028, 0.1983, 0.3929], ["O", "18f", 0.0035, 0.1804, 0.873]], "relaxed_in": "r²SCAN+U (U = 1.7 eV on Mn and 1 eV on Cr)", "starting_structure": "a calculated one from the Open Quantum Materials Database"}, "ground_state": {"method": "r²SCAN+U", "program": "dft", "energy_above_hull_meV_per_atom": 67, "magnetic_order": "ferromagnetic"}, "notes_on_the_results": {"notes": ["Where the gap without exact exchange is narrow or closed, as it is here, HSE06's electronic permittivity can be far off.", "The remaining notes are on the crystal's structure and ground state.", "The crystal lies 67 meV per atom above another structure of this formula, one from our own calculations in space group Ia-3."]}, "run_times": {"this_property": ["HSE06 single point (20 atoms, 54 k-points, spin-polarised): 2.3 min on 16 vCPUs (AMD EPYC).", "HSE06 DFPT permittivity and Born charges with their ground state (20 atoms, 54 k-points, further k-points of its own for the field's response, spin-polarised): 3.8 min on 32 vCPUs (AMD EPYC).", "Together these used 2.6 vCPU-hours."]}}